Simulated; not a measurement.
{"formula": "Li2CeAgBi2", "space_group": "P-3m1", "property": "band gap", "method": {"name": "HSE06, without phonons or spin–orbit coupling", "program": "dft", "known_error": "We have no test on such magnets, and in our tests on 44 magnetic insulators of 3d metals HSE06 missed the measured gap by 0.7 eV on average."}, "notes": ["Whether the gap is direct is judged in the zone of the magnetic cell, which is twice as large as the crystal's primitive cell and folds its bands.", "Spin–orbit coupling, which is left out, may narrow or close this gap.", "In our tests on 266 insulators with bismuth, it took 0.45 eV off the gap in the median, and up to 1.7.", "HSE06 with spin–orbit coupling isn't set up here for magnets.", "The remaining notes are on the crystal's structure and ground state.", "r²SCAN leaves the 4f electron of trivalent Ce at the Fermi level, which can make an insulator a metal. A partly filled 4f shell has several states in r²SCAN, and a calculation can end in one that is up to 0.1 eV per atom above the lowest.", "r²SCAN can choose the wrong magnetic order, or give one to a crystal that really has none."], "values": {"band_gap_eV": 0.37, "gap_type": "indirect", "least_direct_gap_eV": 0.6, "band_gap_with_spin_orbit_eV": null}, "structure": {"cell": {"a": 4.723, "c": 7.458}, "sites": [["Li", "2d", "1/3", "2/3", 0.3636], ["Ce", "1a", 0, 0, 0], ["Ag", "1b", 0, 0, 0.5], ["Bi", "2d", "1/3", "2/3", 0.7509]], "relaxed_in": "r²SCAN", "starting_structure": "a calculated one, made by putting other elements into a structure from the Materials Project or the Crystallography Open Database and relaxing it with the learned potential PET-OMat"}, "ground_state": {"method": "r²SCAN", "program": "dft", "energy_above_hull_meV_per_atom": 25, "band_gap_eV": 0.48, "magnetic_order": "antiferromagnetic"}, "run_times": {"this_property": ["HSE06 single point with band energies, 2 runs (12 atoms, 45 k-points, bands at 13 k-points, spin-polarised): 8.8 to 14 min each on 16 vCPUs.", "PBEsol+U single point, 2 runs (12 atoms, 12 k-points, spin-polarised): 13 s to 3.3 min each on 4 vCPUs (Intel Xeon).", "PBEsol+U search for the lowest filling of the orbitals (12 atoms, 12 k-points, spin-polarised, light settings): 26 s on 4 vCPUs (Intel Xeon).", "Together these used 6.2 vCPU-hours."]}}